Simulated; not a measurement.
{"formula": "Y4C5", "space_group": "Pbam", "property": "dilute substitutional solute", "of": {"solute": "Zn"}, "method": {"name": "r²SCAN supercell, relaxed in a fixed cell and corrected for its strain", "program": "dft", "known_error": "In pure non-magnetic metals, plain r²SCAN missed 22 measured heats of solution by 0.13 eV on average and up to 0.5, 32 changes of volume by 0.6 Å³ and up to 3.8, with transition metals' the worst, and 18 bindings with a vacancy by 0.07 eV and up to 0.2, and all three heats at saturation were 0.3 to 0.7 eV too high; no compound was checked."}, "notes": ["One atom of Zn took the place of one of C or Y in a supercell of 72 atoms that repeats every 9.9 Å, and the atoms were relaxed in the fixed cell. Each of five unlike sites was calculated.", "An element's sites are numbered in the order in which the structure lists them."], "structure": {"cell": {"a": 6.592, "b": 11.963, "c": 3.673}, "sites": [["Y", "4g", 0.1067, 0.1957, 0], ["Y", "4h", 0.2434, 0.9574, 0.5], ["C", "2a", 0, 0, 0], ["C", "4h", 0.0992, 0.656, 0.5], ["C", "4h", 0.1387, 0.7645, 0.5]], "relaxed_in": "r²SCAN", "starting_structure": "a calculated one from the Materials Project"}, "values": {"replaces": "C", "site": ["C", "4h", 0.0992, 0.656, 0.5], "heat_of_solution_from_its_element_eV": 1.56, "chemical_potential_of_the_replaced_atom_for_that_heat_from_its_element_eV": -0.58, "heat_of_solution_at_saturation_eV": 2.07, "change_of_volume_Å3_per_solute_atom": 12.0}, "ground_state": {"method": "r²SCAN", "program": "dft", "energy_above_hull_meV_per_atom": 0, "magnetic_order": "none"}, "notes_on_the_results": {"notes": ["Its heat of solution on C2 is 1.56 eV, counted from hcp Zn (space group P6_3/mmc). That is for the growth of the host that favours the solute most, with a chemical potential, counted from the element at 0 K, of −0.58 eV for C, in equilibrium with solid Y₃C₄ from the Materials Project and solid Y₂C from the Materials Project. The heat would be 1.67 eV on C1, 2.66 eV on Y2, 2.99 eV on Y1 and 3.20 eV on C3, in the growth that favours each. At saturation the heat on C2 is 2.07 eV, with chemical potentials, counted from the elements at 0 K, of −0.51 eV for Zn and −0.58 eV for C, in equilibrium with solid Y₃C₄ from the Materials Project, solid Y₂C from the Materials Project and solid YZn₂ (structure by analogy). That heat depends on how stable solid YZn₂ really is, for which only a predicted structure was used. The higher the heat at saturation, the less dissolves.", "With the Zn on C2, relaxing moves the nearest atom, C, by 0.18 Å outwards. The Zn ends 0.45 Å off the site, and as nearest neighbours has 1 C at 1.87 Å. By the cell's stress and the host's bulk modulus, each atom of Zn would swell the crystal by 12.0 Å³, or 75% of a mean atom's volume. For the fixed cell's strain, 0.03 eV has been taken off its energy there. For a large misfit, larger cells changed the heats by up to 0.2 eV in our three tests, and may change them by more. The solute is set against the supercell relaxed without it, which lies 0.15 eV under the undistorted crystal. This state has no moments, and no run started with one on the solute.", "On C1 the Zn would change the volume by +8.8 Å³, and has 6 Y at 2.73 to 2.78 Å. On Y2 it would change the volume by −1.7 Å³, ends 0.69 Å off the site, and has 3 C at 2.13 Å. On Y1 it would change the volume by −2.6 Å³, ends 0.67 Å off the site, and has 3 C at 2.01 to 2.16 Å. On C3 it would change the volume by +9.8 Å³, ends 0.61 Å off the site, and has 2 C at 1.85 to 2.10 Å.", "No site between the atoms was calculated. Each cell was relaxed again after the Zn had been pushed 0.3 Å off its place, so that no symmetry could hold it. That gained no more than 0.02 eV. A lower form may still have been missed. Zero-point motion and the entropy of vibrations are left out."]}, "run_times": {"this_property": ["Choice of a supercell: 2 s on 16 vCPUs (AMD EPYC).", "r²SCAN single point, 13 runs: from 12 s (18 atoms, 512 k-points) to 3.9 min (72 atoms, 128 k-points) on 16 vCPUs (AMD EPYC), summing to 28 min.", "r²SCAN relaxation in a fixed cell, 15 runs (72 atoms, 16 k-points): from 37 s (6 steps) to 1.8 min (10 steps) on 16 vCPUs (AMD EPYC), summing to 17 min.", "Together these used 12 vCPU-hours.", "Its runs, timed or not, include those on the perfect crystal, but not any shared ones behind its elements' energies and its competing phases."]}}